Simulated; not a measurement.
{"series": "Capture at the levels of v_Zn–H_i in crystalline InGaZnO₄, with Ga and Zn ordered in rows", "what_changes": "the charge", "about": "These values are gathered from the members' own records, and the series may have further members that aren't given here. A pair of members is compared in the methods that have both. The methods disagree on it if two put it in opposite orders, each by more than any stated margin, and it's otherwise too close to tell if one is within that margin. Signs are counted likewise. A percentage is null where the mean size is within the margin. Agreement between methods doesn't show that they're right.", "quantities": [{"quantity": "the level above the valence band, in eV", "methods_and_checks": ["DFT, in supercells of 120 to 224 sites, with the screened hybrid HSE06, r²SCAN with 1/ε∞ of exact exchange (DD-r²SCAN), the middle-range hybrid HISS and plain r²SCAN. Each has its own band edges and its own curves, along the line between the two charges' minima. A small v is a vacancy. HSE06's levels passed their lab check, missing 55 measured ones, mostly in Si, Ge and GaN, by 0.13 eV on average (10% of the gap), while HISS's and r²SCAN's failed it. HSE06's differences within a host missed by 0.14 eV, nearly their own mean size, its only three in oxides were about 0.4 eV too shallow, and no gate oxide or silicon nitride was checked."], "members": [{"member": "(+2/+1)", "note": "It's outside the gap in r²SCAN.", "DD-r²SCAN": 0.94, "HISS": 0.83, "r²SCAN": -0.26}, {"member": "(0/-1)", "note": "0 is never the stable charge. Its own record has further notes.", "HSE06": 0.76, "DD-r²SCAN": 1.45, "HISS": 1.35}]}, {"quantity": "the mean of the two charges' relaxation energies, in eV", "methods_and_checks": ["DFT, in supercells of 120 to 224 sites, with the screened hybrid HSE06, r²SCAN with 1/ε∞ of exact exchange (DD-r²SCAN), the middle-range hybrid HISS and plain r²SCAN. Each has its own band edges and its own curves, along the line between the two charges' minima. A small v is a vacancy. These missed their lab check: 20 in HSE06, mostly in GaN, were too large by 0.17 eV on average (53% of their mean), as an offset and not a factor, though changes within a host were good to 28%."], "members": [{"member": "(+2/+1)", "note": "r²SCAN's rests on an extended curve.", "HSE06": 0.94, "DD-r²SCAN": 1.16, "HISS": 1.28}, {"member": "(0/-1)", "note": "0 is never the stable charge. Its own record has further notes. HSE06's and DD-r²SCAN's rest on an extended curve.", "HSE06": 1.39, "DD-r²SCAN": 1.48, "HISS": 1.54}]}, {"quantity": "the classical barrier to capturing an electron, in eV, where the level is in the gap and the curves give one under 2.5", "methods_and_checks": ["DFT, in supercells of 120 to 224 sites, with the screened hybrid HSE06, r²SCAN with 1/ε∞ of exact exchange (DD-r²SCAN), the middle-range hybrid HISS and plain r²SCAN. Each has its own band edges and its own curves, along the line between the two charges' minima. A small v is a vacancy. These missed their lab check: half of 16 in HSE06 were 0.12 to 2.3 eV where the measured activation energy is under 0.09, so a high one doesn't show that the real capture is slow."], "members": [{"member": "(+2/+1)"}, {"member": "(0/-1)", "note": "0 is never the stable charge. Its own record has further notes."}]}, {"quantity": "the classical barrier to capturing a hole, in eV, where the level is in the gap and the curves give one under 2.5", "methods_and_checks": ["DFT, in supercells of 120 to 224 sites, with the screened hybrid HSE06, r²SCAN with 1/ε∞ of exact exchange (DD-r²SCAN), the middle-range hybrid HISS and plain r²SCAN. Each has its own band edges and its own curves, along the line between the two charges' minima. A small v is a vacancy. These missed their lab check: half of 16 in HSE06 were 0.12 to 2.3 eV where the measured activation energy is under 0.09, so a high one doesn't show that the real capture is slow."], "members": [{"member": "(+2/+1)", "note": "DD-r²SCAN's and HISS's rest on an extended curve.", "DD-r²SCAN": 0.0, "HISS": 0.04}, {"member": "(0/-1)", "note": "0 is never the stable charge. Its own record has further notes. HSE06's and DD-r²SCAN's rest on an extended curve.", "HSE06": 0.07, "DD-r²SCAN": 0.0, "HISS": 0.0}]}]}